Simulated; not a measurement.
{"formula": "InSbTe3", "space_group": "R3m", "property": "quasiparticle band gap", "method": {"name": "G₀W₀ from HSE06, without phonons or spin–orbit coupling", "program": "dft"}, "notes": ["Spin–orbit coupling on In, Sb and Te can narrow the gap by tenths of an eV or more where their p or d states form a band edge, above all a degenerate one.", "The DFT code gives the quasiparticle levels, and our own scripts extrapolate them in plane waves and k-points and interpolate them onto a denser mesh of k-points.", "Coordinates of k are in the reciprocal axes of the conventional cell."], "caution": "Some of these results are doubtful; see the notes after them.", "structure": {"cell": {"a": 4.277, "c": 30.417}, "sites": [["In", "3a", 0, 0, 0], ["Sb", "3a", 0, 0, 0.205], ["Te", "3a", 0, 0, 0.3826], ["Te", "3a", 0, 0, 0.604], ["Te", "3a", 0, 0, 0.8165]], "relaxed_in": "r²SCAN+rVV10", "starting_structure": "a calculated one, made by putting other elements into a structure from the Materials Project or the Crystallography Open Database and relaxing it with the learned potential PET-OMat"}, "values": {"band_gap_eV": 0.33, "gap_type": "indirect", "valence_top_at": "near k = (0, 0.07, 1.41)", "conduction_bottom_at": "near k = (0, 0.43, 0.5)", "least_direct_gap_eV": 0.91, "least_direct_gap_at": "zone-boundary point k = (0, 0, 1.5)", "numerical_error_eV": 0.06, "quasiparticle_weight_at_valence_top": 0.77, "quasiparticle_weight_at_conduction_bottom": 0.78, "gap_between_the_same_states_in_HSE06_eV": 0.28, "gap_between_the_same_states_with_bare_exchange_eV": 3.2, "band_gap_with_spin_orbit_eV": null}, "ground_state": {"method": "r²SCAN+rVV10", "program": "dft", "energy_above_hull_meV_per_atom": 15, "band_gap_eV": 0.11, "band_gap_with_spin_orbit_eV": 0.0, "magnetic_order": "none"}, "notes_on_the_results": {"notes": ["On 100 k-points, with the screening and the empty bands cut off at 100 eV, G₀W₀'s gap is an unconverged 0.28 eV. Extrapolating the mesh, from 50 and 100 points, changes that by 0.00 eV. Extrapolating the basis, by runs with harder PAW files and cutoffs of up to 260 eV on a coarser mesh, and by a remainder that is fitted to higher cutoffs in small cells, changes it by +0.04 eV. An edge lies between the mesh's points, where the correction is interpolated. The numerical error is about ±0.06 eV, mostly from the basis.", "A gap as narrow as HSE06's screens too strongly, and one step of GW from it is unreliable.", "The gap with spin–orbit coupling isn't given as a value. The coupling leaves r²SCAN with little or no gap. Adding its shifts all the same would leave 0.19 eV, which may be far out."], "on_the_method": {"known_error": "We have no test from so narrow a gap in HSE06, and in our tests on six crystals whose gaps in r²SCAN are too narrow to start from, G₀W₀ from HSE06 without spin–orbit coupling was 0.1 to 0.5 eV wider than the measured gap."}}, "run_times": {"this_property": ["G₀W₀@HSE06 quasiparticle energies with their ground state, 5 runs (5 atoms): from 7 s (4 k-points, 818 bands, 165 eV screening cutoff) to 55 s (100 k-points, 403 bands, 100 eV screening cutoff) on 16 vCPUs (AMD EPYC), summing to 2.1 min.", "G₀W₀@HSE06 quasiparticle energies with their ground state (5 atoms, 4 k-points, 403 bands, 100 eV screening cutoff): 9 s on 4 vCPUs (AMD EPYC).", "r²SCAN+rVV10 single point with band energies, 2 runs (5 atoms, 169 k-points): 7 s (bands at 16 k-points) and 18 s (bands at 4 k-points) on 4 vCPUs.", "r²SCAN single point, 2 runs (5 atoms): 8 s (64 k-points) and 12 s (338 k-points) on 4 vCPUs.", "r²SCAN single point with band energies, 4 runs (5 atoms, 169 k-points): from 8 s (bands at 6 k-points) to 18 s (bands at 89 k-points) on 4 vCPUs (AMD EPYC), summing to 50 s.", "r²SCAN+SOC single point with band energies (5 atoms, 100 k-points, with a search for the band edges over many further k-points): 23 s on 4 vCPUs (Intel Xeon 6975P-C).", "r²SCAN single point with band energies (5 atoms, 169 k-points, bands at 4 k-points): 4 s on 4 vCPUs (AMD EPYC 9R45).", "Together these used 42 vCPU-minutes."]}}